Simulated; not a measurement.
{"formula": "MgTi2O4", "space_group": "P1", "property": "electric field gradients and quadrupole couplings", "method": {"name": "r²SCAN+U (U = 1.4 eV on Ti)", "program": "dft", "known_error": "In our tests on 74 crystals, none a known magnet or with a U, 83 quadrupole couplings lay typically 10% from the measured ones, but small ones can be far off, and in four salts with nearly degenerate d orbitals Fe's Mössbauer splittings were mostly 1.6 to 3 times too large."}, "notes": ["The gradients are for atoms at rest. Vzz is the tensor's principal value of largest size. A coupling is the size of eQVzz/h, for the isotope's tabulated quadrupole moment Q (Stone, IAEA, INDC(NDS)-0833, 2021). A site's number counts its element's sites in the structure's order.", "The gradients are those of the magnetic state, whose order, uneven filling of the orbitals or slight distortion can give a site a gradient or an asymmetry that the structure's symmetry forbids. Where it makes a site's atoms differ, the largest is given. An NQR line leaves out the hyperfine field of that order, which would split it.", "The remaining notes are on the crystal's structure and ground state.", "r²SCAN+U can choose the wrong magnetic order, or give one to a crystal that really has none.", "A U can give moments to a compound with one d electron that really has none, as it does the metal SrVO₃, and VO₂, whose ions really pair.", "With a U, an order of the d orbitals can distort a crystal far more than it really does."], "caution": "Some of these results are doubtful; see the notes after them.", "structure": {"cell": {"a": 6.029, "b": 6.053, "c": 14.862, "alpha": 89.86, "beta": 89.87, "gamma": 60.17}, "sites": [["Mg", "1a", 0, 0, 0], ["Mg", "1a", 0.0014, 0.9959, 0.754], ["Mg", "1a", 0.3348, 0.3259, 0.7114], ["Mg", "1a", 0.3392, 0.3273, 0.0853], ["Mg", "1a", 0.3438, 0.3231, 0.3349], ["Mg", "1a", 0.6748, 0.656, 0.4166], ["Ti", "1a", 0.0061, 0.4982, 0.8756], ["Ti", "1a", 0.0121, 0.9879, 0.3756], ["Ti", "1a", 0.171, 0.1587, 0.5437], ["Ti", "1a", 0.1707, 0.6582, 0.5425], ["Ti", "1a", 0.334, 0.8276, 0.2112], ["Ti", "1a", 0.4959, 0.4957, 0.875], ["Ti", "1a", 0.497, 0.0035, 0.8769], ["Ti", "1a", 0.6651, 0.6681, 0.0433], ["Ti", "1a", 0.671, 0.6558, 0.668], ["Ti", "1a", 0.6733, 0.155, 0.5423], ["Ti", "1a", 0.84, 0.3315, 0.2078], ["Ti", "1a", 0.8438, 0.8254, 0.21], ["O", "1a", 0.0129, 0.9755, 0.618], ["O", "1a", 0.02, 0.4804, 0.6237], ["O", "1a", 0.1637, 0.6757, 0.2922], ["O", "1a", 0.1682, 0.6398, 0.7966], ["O", "1a", 0.1742, 0.1394, 0.2876], ["O", "1a", 0.1872, 0.1657, 0.7991], ["O", "1a", 0.3139, 0.8395, 0.4588], ["O", "1a", 0.3324, 0.3383, 0.4687], ["O", "1a", 0.3331, 0.3315, 0.9538], ["O", "1a", 0.3572, 0.8091, 0.9548], ["O", "1a", 0.4852, 0.0115, 0.6234], ["O", "1a", 0.5062, 0.5147, 0.1326], ["O", "1a", 0.5066, 0.4671, 0.6204], ["O", "1a", 0.5176, 0.9657, 0.1258], ["O", "1a", 0.6448, 0.1888, 0.7981], ["O", "1a", 0.6643, 0.6689, 0.7972], ["O", "1a", 0.6794, 0.6671, 0.2838], ["O", "1a", 0.7071, 0.156, 0.2924], ["O", "1a", 0.8136, 0.8304, 0.9545], ["O", "1a", 0.8237, 0.3659, 0.9588], ["O", "1a", 0.8378, 0.8476, 0.4646], ["O", "1a", 0.86, 0.3023, 0.4643], ["O", "1a", 0.983, 0.4973, 0.1316], ["O", "1a", 0.9944, 0.9914, 0.1347]], "relaxed_in": "r²SCAN+U (U = 1.4 eV on Ti)", "starting_structure": "a calculated one from the Alexandria database"}, "values": {"sites": {"Mg1": {"Vzz_1e21_V_per_m2": 0.33, "asymmetry": 0.39, "isotope": "25Mg", "quadrupole_coupling_size_MHz": 1.61, "highest_NQR_line_MHz": 0.469}, "Mg2": {"Vzz_1e21_V_per_m2": 0.62, "asymmetry": 0.48, "isotope": "25Mg", "quadrupole_coupling_size_MHz": 3.01, "highest_NQR_line_MHz": 0.866}, "Mg3": {"Vzz_1e21_V_per_m2": 0.26, "asymmetry": 0.99, "isotope": "25Mg", "quadrupole_coupling_size_MHz": 1.27, "highest_NQR_line_MHz": 0.336}, "Mg4": {"Vzz_1e21_V_per_m2": -0.44, "asymmetry": 0.87, "isotope": "25Mg", "quadrupole_coupling_size_MHz": 2.12, "highest_NQR_line_MHz": 0.574}, "Mg5": {"Vzz_1e21_V_per_m2": -0.35, "asymmetry": 0.87, "isotope": "25Mg", "quadrupole_coupling_size_MHz": 1.67, "highest_NQR_line_MHz": 0.45}, "Mg6": {"Vzz_1e21_V_per_m2": 0.38, "asymmetry": 0.51, "isotope": "25Mg", "quadrupole_coupling_size_MHz": 1.83, "highest_NQR_line_MHz": 0.524}, "Ti1": {"Vzz_1e21_V_per_m2": 4.92, "asymmetry": 0.16, "Vzz_axis": "at 16° to its shortest bond (to O)", "isotope": "49Ti", "quadrupole_coupling_size_MHz": 29.4, "highest_NQR_line_MHz": 6.28}, "Ti2": {"Vzz_1e21_V_per_m2": 5.1, "asymmetry": 0.33, "Vzz_axis": "at 13° to its shortest bond (to O)", "isotope": "49Ti", "quadrupole_coupling_size_MHz": 30.5, "highest_NQR_line_MHz": 6.46}, "Ti3": {"Vzz_1e21_V_per_m2": 6.16, "asymmetry": 0.45, "Vzz_axis": "at 32° to its shortest bond (to O)", "isotope": "49Ti", "quadrupole_coupling_size_MHz": 36.8, "highest_NQR_line_MHz": 7.72}, "Ti4": {"Vzz_1e21_V_per_m2": 5.15, "asymmetry": 0.4, "Vzz_axis": "at 25° to its shortest bond (to O)", "isotope": "49Ti", "quadrupole_coupling_size_MHz": 30.8, "highest_NQR_line_MHz": 6.48}, "Ti5": {"Vzz_1e21_V_per_m2": 4.6, "asymmetry": 0.32, "Vzz_axis": "at 17° to its shortest bond (to O)", "isotope": "49Ti", "quadrupole_coupling_size_MHz": 27.4, "highest_NQR_line_MHz": 5.82}, "Ti6": {"Vzz_1e21_V_per_m2": 3.93, "asymmetry": 0.06, "Vzz_axis": "at 15° to its shortest bond (to O)", "isotope": "49Ti", "quadrupole_coupling_size_MHz": 23.5, "highest_NQR_line_MHz": 5.03}, "Ti7": {"Vzz_1e21_V_per_m2": 4.24, "asymmetry": 0.2, "Vzz_axis": "at 20° to its shortest bond (to O)", "isotope": "49Ti", "quadrupole_coupling_size_MHz": 25.3, "highest_NQR_line_MHz": 5.4}, "Ti8": {"Vzz_1e21_V_per_m2": 4.79, "asymmetry": 0.13, "Vzz_axis": "at 14° to its shortest bond (to O)", "isotope": "49Ti", "quadrupole_coupling_size_MHz": 28.6, "highest_NQR_line_MHz": 6.13}, "Ti9": {"Vzz_1e21_V_per_m2": 7.07, "asymmetry": 0.14, "Vzz_axis": "at 53° to its shortest bond (to O)", "isotope": "49Ti", "quadrupole_coupling_size_MHz": 42.2, "highest_NQR_line_MHz": 9.03}, "Ti10": {"Vzz_1e21_V_per_m2": 4.33, "asymmetry": 0.17, "Vzz_axis": "at 12° to its shortest bond (to O)", "isotope": "49Ti", "quadrupole_coupling_size_MHz": 25.9, "highest_NQR_line_MHz": 5.53}, "Ti11": {"Vzz_1e21_V_per_m2": 5.14, "asymmetry": 0.07, "Vzz_axis": "at 13° to its shortest bond (to O)", "isotope": "49Ti", "quadrupole_coupling_size_MHz": 30.7, "highest_NQR_line_MHz": 6.58}, "Ti12": {"Vzz_1e21_V_per_m2": 4.47, "asymmetry": 0.44, "Vzz_axis": "at 24° to its shortest bond (to O)", "isotope": "49Ti", "quadrupole_coupling_size_MHz": 26.7, "highest_NQR_line_MHz": 5.61}, "O1": {"Vzz_1e21_V_per_m2": 0.99, "asymmetry": 0.55, "isotope": "17O", "quadrupole_coupling_size_MHz": 0.611, "highest_NQR_line_MHz": 0.174}, "O2": {"Vzz_1e21_V_per_m2": -1.41, "asymmetry": 0.68, "isotope": "17O", "quadrupole_coupling_size_MHz": 0.873, "highest_NQR_line_MHz": 0.243}, "O3": {"Vzz_1e21_V_per_m2": -0.26, "asymmetry": 0.76, "isotope": "17O", "quadrupole_coupling_size_MHz": 0.159, "highest_NQR_line_MHz": 0.044}, "O4": {"Vzz_1e21_V_per_m2": 1.0, "asymmetry": 0.5, "isotope": "17O", "quadrupole_coupling_size_MHz": 0.62, "highest_NQR_line_MHz": 0.178}, "O5": {"Vzz_1e21_V_per_m2": -1.89, "asymmetry": 0.34, "isotope": "17O", "quadrupole_coupling_size_MHz": 1.17, "highest_NQR_line_MHz": 0.343}, "O6": {"Vzz_1e21_V_per_m2": 1.06, "asymmetry": 0.72, "isotope": "17O", "quadrupole_coupling_size_MHz": 0.659, "highest_NQR_line_MHz": 0.183}, "O7": {"Vzz_1e21_V_per_m2": -0.84, "asymmetry": 0.62, "isotope": "17O", "quadrupole_coupling_size_MHz": 0.523, "highest_NQR_line_MHz": 0.147}, "O8": {"Vzz_1e21_V_per_m2": 0.83, "asymmetry": 0.78, "isotope": "17O", "quadrupole_coupling_size_MHz": 0.513, "highest_NQR_line_MHz": 0.141}, "O9": {"Vzz_1e21_V_per_m2": -0.189, "asymmetry": 0.77, "isotope": "17O", "quadrupole_coupling_size_MHz": 0.117, "highest_NQR_line_MHz": 0.032}, "O10": {"Vzz_1e21_V_per_m2": 0.94, "asymmetry": 0.23, "isotope": "17O", "quadrupole_coupling_size_MHz": 0.58, "highest_NQR_line_MHz": 0.172}, "O11": {"Vzz_1e21_V_per_m2": 1.53, "asymmetry": 0.57, "isotope": "17O", "quadrupole_coupling_size_MHz": 0.95, "highest_NQR_line_MHz": 0.27}, "O12": {"Vzz_1e21_V_per_m2": 0.99, "asymmetry": 0.52, "isotope": "17O", "quadrupole_coupling_size_MHz": 0.614, "highest_NQR_line_MHz": 0.176}, "O13": {"Vzz_1e21_V_per_m2": -1.61, "asymmetry": 0.76, "isotope": "17O", "quadrupole_coupling_size_MHz": 0.995, "highest_NQR_line_MHz": 0.274}, "O14": {"Vzz_1e21_V_per_m2": -0.73, "asymmetry": 0.84, "isotope": "17O", "quadrupole_coupling_size_MHz": 0.453, "highest_NQR_line_MHz": 0.123}, "O15": {"Vzz_1e21_V_per_m2": 1.06, "asymmetry": 0.42, "isotope": "17O", "quadrupole_coupling_size_MHz": 0.656, "highest_NQR_line_MHz": 0.191}, "O16": {"Vzz_1e21_V_per_m2": 1.21, "asymmetry": 0.9, "isotope": "17O", "quadrupole_coupling_size_MHz": 0.748, "highest_NQR_line_MHz": 0.201}, "O17": {"Vzz_1e21_V_per_m2": 1.03, "asymmetry": 0.48, "isotope": "17O", "quadrupole_coupling_size_MHz": 0.64, "highest_NQR_line_MHz": 0.184}, "O18": {"Vzz_1e21_V_per_m2": -0.95, "asymmetry": 0.58, "isotope": "17O", "quadrupole_coupling_size_MHz": 0.587, "highest_NQR_line_MHz": 0.166}, "O19": {"Vzz_1e21_V_per_m2": -1.79, "asymmetry": 0.33, "isotope": "17O", "quadrupole_coupling_size_MHz": 1.11, "highest_NQR_line_MHz": 0.326}, "O20": {"Vzz_1e21_V_per_m2": 0.82, "asymmetry": 0.71, "isotope": "17O", "quadrupole_coupling_size_MHz": 0.508, "highest_NQR_line_MHz": 0.141}, "O21": {"Vzz_1e21_V_per_m2": 0.98, "asymmetry": 0.66, "isotope": "17O", "quadrupole_coupling_size_MHz": 0.607, "highest_NQR_line_MHz": 0.17}, "O22": {"Vzz_1e21_V_per_m2": -0.78, "asymmetry": 0.91, "isotope": "17O", "quadrupole_coupling_size_MHz": 0.48, "highest_NQR_line_MHz": 0.129}, "O23": {"Vzz_1e21_V_per_m2": 0.97, "asymmetry": 0.76, "isotope": "17O", "quadrupole_coupling_size_MHz": 0.602, "highest_NQR_line_MHz": 0.166}, "O24": {"Vzz_1e21_V_per_m2": -0.96, "asymmetry": 0.99, "isotope": "17O", "quadrupole_coupling_size_MHz": 0.596, "highest_NQR_line_MHz": 0.158}}}, "ground_state": {"method": "r²SCAN+U", "program": "dft", "energy_above_hull_meV_per_atom": 13, "magnetic_order": "ferromagnetic", "kind_of_order_is_decided_in_this_method": false}, "notes_on_the_results": {"notes": ["Where the asymmetry is near 1, Vzz's sign and axis say little.", "The remaining notes are on the crystal's structure and ground state.", "The crystal's relaxation began in space group P3m1 with 42 atoms in the primitive cell, and didn't keep that symmetry.", "The crystal lies 13 meV per atom above another structure of this formula, one from the Materials Project in space group P4_1.", "The magnetic order is undecided, since the runs disagree on how the lowest states rank.", "The magnetic order is in doubt, since the runs that ranked the orders may have filled the orbitals differently.", "The electrons with a U may settle in several states, and this is the lowest that a search found in this cell."]}, "run_times": {"this_property": ["r²SCAN+U single point with electric field gradients (42 atoms, 96 k-points, spin-polarised): 7.2 min on 16 vCPUs (Intel Xeon)."]}}